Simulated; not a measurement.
{"formula": "YMg2Ga3", "space_group": "P-3m1", "property": "electric field gradients and quadrupole couplings", "method": {"name": "r²SCAN", "program": "dft", "known_error": "In our tests on 74 crystals, 83 quadrupole couplings of various elements lay typically 10% from the measured ones, and within 25% four times in five, though small ones can be far off."}, "notes": ["The gradients are for atoms at rest. Vzz is the tensor's principal value of largest size. A coupling is the size of eQVzz/h, for the isotope's tabulated quadrupole moment Q (Stone, IAEA, INDC(NDS)-0833, 2021). A site's number counts its element's sites in the structure's order."], "caution": "Some of these results are doubtful; see the notes after them.", "structure": {"cell": {"a": 4.744, "c": 6.161}, "sites": [["Y", "1a", 0, 0, 0], ["Mg", "2d", "1/3", "2/3", 0.3209], ["Ga", "1b", 0, 0, 0.5], ["Ga", "2d", "1/3", "2/3", 0.8021]], "relaxed_in": "r²SCAN", "starting_structure": "a calculated one from the Alexandria database"}, "values": {"sites": {"Y": {"Vzz_1e21_V_per_m2": -1.86, "asymmetry": 0.0}, "Mg": {"Vzz_1e21_V_per_m2": 0.75, "asymmetry": 0.0, "isotope": "25Mg", "quadrupole_coupling_size_MHz": 3.59, "highest_NQR_line_MHz": 1.08}, "Ga1": {"Vzz_1e21_V_per_m2": -4.66, "asymmetry": 0.0, "Vzz_axis": "along c (towards a neighbouring Y)", "isotope": "69Ga", "quadrupole_coupling_size_MHz": 19.3, "highest_NQR_line_MHz": 9.63}, "Ga2": {"Vzz_1e21_V_per_m2": 5.4, "asymmetry": 0.0, "Vzz_axis": "along c (towards a neighbouring Mg)", "isotope": "69Ga", "quadrupole_coupling_size_MHz": 22.3, "highest_NQR_line_MHz": 11.2}}}, "ground_state": {"method": "r²SCAN", "program": "dft", "energy_above_hull_meV_per_atom": 121, "magnetic_order": "none"}, "notes_on_the_results": {"notes": ["By Löwdin's projections, Ga1's p orbital along the axis of Vzz holds 0.87 electrons, and the two across it 0.84 each on average; Ga2's p orbital along the axis of Vzz holds 0.82 electrons, and the two across it 0.91 each on average. These counts move charge from anions to cations, so they compare only between sites with like neighbours, and to about 0.03 electron. In our tests an imbalance of under 0.2 electron followed the gradient poorly.", "At Y and Mg, a coarser mesh of k-points may change the gradient by up to a quarter, or by 0.04 × 10²¹ V/m² where it is small."]}, "run_times": {"this_property": ["r²SCAN single point with electric field gradients (6 atoms, 3,757 k-points): 6 s on 16 vCPUs (AMD EPYC).", "r²SCAN single point with electric field gradients (6 atoms, 1,764 k-points): 55 s on 4 vCPUs (Intel Xeon).", "r²SCAN single point (6 atoms, 864 k-points): 31 s on 4 vCPUs (Intel Xeon).", "Together these used 7.3 vCPU-minutes."]}}